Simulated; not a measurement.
{"formula": "BaFe2P4", "space_group": "I4/mmm", "property": "magnetic ground state among collinear orders", "method": {"name": "r²SCAN", "program": "dft", "known_error": "On metals of V to Ni other than oxides and halides in our tests, it told rightly whether a magnet has a net moment or is an antiferromagnet in 82 of 96, made strong magnets' net moments 14% too large on average, and gave moments to 13 of 22 that have no magnetic order. Its competing phases and elements may have used any of our builds. Put on one zero, their energies agreed within 0.13 meV per atom in nine of ten, but about one magnetic run in fifty ended in another state."}, "notes": ["The moments are spins alone, and a site's is that within a sphere whose radius is about 0.4 of its atom's shortest bond.", "r²SCAN puts the magnetic metals Cr, Fe and Co too low in energy beside many of their compounds, so one that has been made can seem unstable, most of all where that element is among its competing phases.", "Plain r²SCAN's moments in the antiferromagnetic metals that we tested were about right where the measured ones are large, but 1 to 2 μB too high where those are about 2 μB or less. Plain r²SCAN also gives moments, small or large, to many metals that have no magnetic order."], "caution": "Some of these results are doubtful; see the notes after them.", "values": {"magnetic_order": "antiferromagnetic", "kind_of_order_is_decided_in_this_method": false, "net_moment_μB_per_formula_unit": 0.0, "site_moments_μB": {"Fe": [1.47, -1.47]}, "list_of_orders": [{"order": "parallel spins (1.8 μB on Fe)", "energy_meV_per_magnetic_atom": 0}, {"order": "spins opposed in all of the Fe–Fe pairs at 2.80 Å and all at 4.74 Å", "energy_meV_per_magnetic_atom": 10.1}, {"order": "spins opposed in all of the Fe–Fe pairs at 2.80 Å and 1/4 at 4.74 Å", "energy_meV_per_magnetic_atom": 10.5}, {"order": "the ground state's order (spins opposed in all of the Fe–Fe pairs at 2.80 Å and none at 4.74 Å)", "energy_meV_per_magnetic_atom": 11.5}]}, "structure": {"cell": {"a": 6.692, "c": 5.564}, "sites": [["Ba", "2a", 0, 0, 0], ["Fe", "4d", 0, 0.5, 0.25], ["P", "8j", 0.2515, 0.5, 0]], "relaxed_in": "r²SCAN", "starting_structure": "a calculated one from the Alexandria database"}, "ground_state": {"method": "r²SCAN", "program": "dft", "energy_above_hull_meV_per_atom": 118}, "notes_on_the_results": {"notes": ["By their coarse meshes of k-points, the list's energies can be several meV off.", "The magnetic order is undecided, since the lowest states are too close to rank with confidence. One of them has a net moment of 3.4 μB per formula unit, and the values are for another. Spins are opposed in all of the Fe–Fe pairs at 2.78 Å. The spins form alternating (001) layers, 2.8 Å apart.", "This is the lowest state found from 17 collinear starts. The list's distances and energies, per Fe, are from rougher runs with fewer k-points, on the structure relaxed from parallel spins. With the two compared states relaxed and with the full k-points, this state lies 3.0 meV per Fe below parallel spins. The list leaves out further states, from +14.5 up."]}}